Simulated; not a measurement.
{"series": "on amorphous SiO₂ with 4.1 OH per nm²: a precursor of Si binds at O–H and loses H as H₂", "what_changes": "the rest of the precursor", "about": "These values are gathered from the members' own records, and the series may have further members that aren't given here. A pair of members is compared in the methods that have both. The methods disagree on it if two put it in opposite orders, each by more than any stated margin, and it's otherwise too close to tell if one is within that margin. Signs are counted likewise. A percentage is null where the mean size is within the margin. Agreement between methods doesn't show that they're right.", "quantities": [{"quantity": "the barrier from the lowest earlier minimum on the surface to the saddle, in eV", "methods_and_checks": ["Plane-wave PAW DFT on slabs in the DFT code, with no zero-point terms. A learned potential proposed the structures, r²SCAN+rVV10 converged them, and any other method is a single point on those. This sort of step missed our check against measurements. Against 4 measured apparent activation energies, of silanes with silica's OH and of water with Al–CH₃, with zero-point terms added, r²SCAN+rVV10 was off by 0.27 eV on average (31% of their mean size), and too low in 2. On the same structures the error was 0.26 eV (30%) in HSE06-D3(BJ), 0.28 eV (33%) in rev-vdW-DF2, 0.48 eV (56%) in RPBE. Of 5 differences over 0.3 eV between those cases, r²SCAN+rVV10 had the right sign in 3, and was off by 0.45 eV (55%) on average. One reference was measured in supercritical CO₂, and one is our slope through two measured rates. No barrier of a metal precursor, or on a nitride, was checked. As a rough test of energies, one molecule's ligand exchanges in r²SCAN+rVV10 released this share of a whole cycle's measured heat, which includes the film's condensation: 72% for Al₂O₃. RPBE has no dispersion term, so can put a state that dispersion binds, as it does a large adsorbed molecule, far too high. The methods' agreement is therefore also counted without it. A value “on a cluster” is a hybrid's on the slab, corrected to the named method on a cluster that is cut from it, and so isn't independent of that hybrid's."], "members": [{"member": "SiH₃(NSi₂H₆)", "note": "It lies at whichever site of one amorphous patch its own search chose, so a difference from another member can be that of their sites.", "r²SCAN+rVV10": 1.39, "CCSD(T) on a cluster": 1.78, "HSE06-D3(BJ)": 1.61, "rev-vdW-DF2": 1.45, "RPBE": 1.03, "ωB97M-V": 1.74}, {"member": "SiH₄", "note": "It lies at whichever site of one amorphous patch its own search chose, so a difference from another member can be that of their sites.", "r²SCAN+rVV10": 1.5, "CCSD(T) on a cluster": 1.87, "HSE06-D3(BJ)": 1.64, "rev-vdW-DF2": 1.48, "RPBE": 1.53, "ωB97M-V": 1.82}], "agreement": {"margin": 0.03, "all methods but CCSD(T) on a cluster and RPBE": {"on_each_member's_sign": {"agree": 2, "disagree": 0}, "on_each_pair's_order": {"agree": 0, "disagree": 0, "too_close_to_tell": 1}}, "all methods": {"on_each_member's_sign": {"agree": 2, "disagree": 0}, "on_each_pair's_order": {"agree": 0, "disagree": 0, "too_close_to_tell": 1}}, "HSE06-D3(BJ) against r²SCAN+rVV10": {"on_each_member's_sign": {"agree": 2, "disagree": 0}, "on_each_pair's_order": {"agree": 0, "disagree": 0, "too_close_to_tell": 1}, "mean_difference": 0.18, "mean_absolute_difference_as_percent_of_the_mean_size": 12.5, "mean_absolute_difference_in_changes_between_members_as_percent_of_their_mean_size": 72.7}, "rev-vdW-DF2 against r²SCAN+rVV10": {"on_each_member's_sign": {"agree": 2, "disagree": 0}, "on_each_pair's_order": {"agree": 0, "disagree": 0, "too_close_to_tell": 1}, "mean_difference": 0.02, "mean_absolute_difference_as_percent_of_the_mean_size": 2.8, "mean_absolute_difference_in_changes_between_members_as_percent_of_their_mean_size": 72.7}, "ωB97M-V against r²SCAN+rVV10": {"on_each_member's_sign": {"agree": 2, "disagree": 0}, "on_each_pair's_order": {"agree": 1, "disagree": 0}, "mean_difference": 0.335, "mean_absolute_difference_as_percent_of_the_mean_size": 23.2, "mean_absolute_difference_in_changes_between_members_as_percent_of_their_mean_size": 27.3}, "CCSD(T) on a cluster against r²SCAN+rVV10": {"on_each_member's_sign": {"agree": 2, "disagree": 0}, "on_each_pair's_order": {"agree": 1, "disagree": 0}, "mean_difference": 0.38, "mean_absolute_difference_as_percent_of_the_mean_size": 26.3, "mean_absolute_difference_in_changes_between_members_as_percent_of_their_mean_size": 18.2}, "RPBE against r²SCAN+rVV10": {"on_each_member's_sign": {"agree": 2, "disagree": 0}, "on_each_pair's_order": {"agree": 1, "disagree": 0}, "mean_difference": -0.165, "mean_absolute_difference_as_percent_of_the_mean_size": 13.5, "mean_absolute_difference_in_changes_between_members_as_percent_of_their_mean_size": 354.5}}}, {"quantity": "the largest rise on the whole way from the reactants to the products, any desorption included, in eV", "methods_and_checks": ["Plane-wave PAW DFT on slabs in the DFT code, with no zero-point terms. A learned potential proposed the structures, r²SCAN+rVV10 converged them, and any other method is a single point on those. This sort of step missed our check against measurements. Against 4 measured apparent activation energies, of silanes with silica's OH and of water with Al–CH₃, with zero-point terms added, r²SCAN+rVV10 was off by 0.27 eV on average (31% of their mean size), and too low in 2. On the same structures the error was 0.26 eV (30%) in HSE06-D3(BJ), 0.28 eV (33%) in rev-vdW-DF2, 0.48 eV (56%) in RPBE. Of 5 differences over 0.3 eV between those cases, r²SCAN+rVV10 had the right sign in 3, and was off by 0.45 eV (55%) on average. One reference was measured in supercritical CO₂, and one is our slope through two measured rates. No barrier of a metal precursor, or on a nitride, was checked. As a rough test of energies, one molecule's ligand exchanges in r²SCAN+rVV10 released this share of a whole cycle's measured heat, which includes the film's condensation: 72% for Al₂O₃. RPBE has no dispersion term, so can put a state that dispersion binds, as it does a large adsorbed molecule, far too high. The methods' agreement is therefore also counted without it. A value “on a cluster” is a hybrid's on the slab, corrected to the named method on a cluster that is cut from it, and so isn't independent of that hybrid's."], "members": [{"member": "SiH₃(NSi₂H₆)", "note": "It lies at whichever site of one amorphous patch its own search chose, so a difference from another member can be that of their sites.", "r²SCAN+rVV10": 1.39, "CCSD(T) on a cluster": 1.78, "HSE06-D3(BJ)": 1.61, "rev-vdW-DF2": 1.45, "RPBE": 1.6, "ωB97M-V": 1.74}, {"member": "SiH₄", "note": "It lies at whichever site of one amorphous patch its own search chose, so a difference from another member can be that of their sites.", "r²SCAN+rVV10": 1.5, "CCSD(T) on a cluster": 1.87, "HSE06-D3(BJ)": 1.64, "rev-vdW-DF2": 1.48, "RPBE": 1.67, "ωB97M-V": 1.82}], "agreement": {"margin": 0.03, "all methods but CCSD(T) on a cluster and RPBE": {"on_each_member's_sign": {"agree": 2, "disagree": 0}, "on_each_pair's_order": {"agree": 0, "disagree": 0, "too_close_to_tell": 1}}, "all methods": {"on_each_member's_sign": {"agree": 2, "disagree": 0}, "on_each_pair's_order": {"agree": 0, "disagree": 0, "too_close_to_tell": 1}}, "HSE06-D3(BJ) against r²SCAN+rVV10": {"on_each_member's_sign": {"agree": 2, "disagree": 0}, "on_each_pair's_order": {"agree": 0, "disagree": 0, "too_close_to_tell": 1}, "mean_difference": 0.18, "mean_absolute_difference_as_percent_of_the_mean_size": 12.5, "mean_absolute_difference_in_changes_between_members_as_percent_of_their_mean_size": 72.7}, "rev-vdW-DF2 against r²SCAN+rVV10": {"on_each_member's_sign": {"agree": 2, "disagree": 0}, "on_each_pair's_order": {"agree": 0, "disagree": 0, "too_close_to_tell": 1}, "mean_difference": 0.02, "mean_absolute_difference_as_percent_of_the_mean_size": 2.8, "mean_absolute_difference_in_changes_between_members_as_percent_of_their_mean_size": 72.7}, "ωB97M-V against r²SCAN+rVV10": {"on_each_member's_sign": {"agree": 2, "disagree": 0}, "on_each_pair's_order": {"agree": 1, "disagree": 0}, "mean_difference": 0.335, "mean_absolute_difference_as_percent_of_the_mean_size": 23.2, "mean_absolute_difference_in_changes_between_members_as_percent_of_their_mean_size": 27.3}, "CCSD(T) on a cluster against r²SCAN+rVV10": {"on_each_member's_sign": {"agree": 2, "disagree": 0}, "on_each_pair's_order": {"agree": 1, "disagree": 0}, "mean_difference": 0.38, "mean_absolute_difference_as_percent_of_the_mean_size": 26.3, "mean_absolute_difference_in_changes_between_members_as_percent_of_their_mean_size": 18.2}, "RPBE against r²SCAN+rVV10": {"on_each_member's_sign": {"agree": 2, "disagree": 0}, "on_each_pair's_order": {"agree": 1, "disagree": 0}, "mean_difference": 0.19, "mean_absolute_difference_as_percent_of_the_mean_size": 13.1, "mean_absolute_difference_in_changes_between_members_as_percent_of_their_mean_size": 36.4}}}, {"quantity": "the saddle's energy from the gas, in eV", "methods_and_checks": ["Plane-wave PAW DFT on slabs in the DFT code, with no zero-point terms. A learned potential proposed the structures, r²SCAN+rVV10 converged them, and any other method is a single point on those. This sort of step missed our check against measurements. Against 4 measured apparent activation energies, of silanes with silica's OH and of water with Al–CH₃, with zero-point terms added, r²SCAN+rVV10 was off by 0.27 eV on average (31% of their mean size), and too low in 2. On the same structures the error was 0.26 eV (30%) in HSE06-D3(BJ), 0.28 eV (33%) in rev-vdW-DF2, 0.48 eV (56%) in RPBE. Of 5 differences over 0.3 eV between those cases, r²SCAN+rVV10 had the right sign in 3, and was off by 0.45 eV (55%) on average. One reference was measured in supercritical CO₂, and one is our slope through two measured rates. No barrier of a metal precursor, or on a nitride, was checked. As a rough test of energies, one molecule's ligand exchanges in r²SCAN+rVV10 released this share of a whole cycle's measured heat, which includes the film's condensation: 72% for Al₂O₃. RPBE has no dispersion term, so can put a state that dispersion binds, as it does a large adsorbed molecule, far too high. The methods' agreement is therefore also counted without it. A value “on a cluster” is a hybrid's on the slab, corrected to the named method on a cluster that is cut from it, and so isn't independent of that hybrid's."], "members": [{"member": "SiH₃(NSi₂H₆)", "note": "It lies at whichever site of one amorphous patch its own search chose, so a difference from another member can be that of their sites.", "r²SCAN+rVV10": 0.7, "CCSD(T) on a cluster": 1.01, "HSE06-D3(BJ)": 0.69, "rev-vdW-DF2": 0.78, "RPBE": 1.6, "ωB97M-V": 0.96}, {"member": "SiH₄", "note": "It lies at whichever site of one amorphous patch its own search chose, so a difference from another member can be that of their sites.", "r²SCAN+rVV10": 1.17, "CCSD(T) on a cluster": 1.51, "HSE06-D3(BJ)": 1.23, "rev-vdW-DF2": 1.17, "RPBE": 1.67, "ωB97M-V": 1.45}], "agreement": {"margin": 0.03, "all methods but CCSD(T) on a cluster and RPBE": {"on_each_member's_sign": {"agree": 2, "disagree": 0}, "on_each_pair's_order": {"agree": 1, "disagree": 0}}, "all methods": {"on_each_member's_sign": {"agree": 2, "disagree": 0}, "on_each_pair's_order": {"agree": 1, "disagree": 0}}, "HSE06-D3(BJ) against r²SCAN+rVV10": {"on_each_member's_sign": {"agree": 2, "disagree": 0}, "on_each_pair's_order": {"agree": 1, "disagree": 0}, "mean_difference": 0.025, "mean_absolute_difference_as_percent_of_the_mean_size": 3.7, "mean_absolute_difference_in_changes_between_members_as_percent_of_their_mean_size": 14.9}, "rev-vdW-DF2 against r²SCAN+rVV10": {"on_each_member's_sign": {"agree": 2, "disagree": 0}, "on_each_pair's_order": {"agree": 1, "disagree": 0}, "mean_difference": 0.04, "mean_absolute_difference_as_percent_of_the_mean_size": 4.3, "mean_absolute_difference_in_changes_between_members_as_percent_of_their_mean_size": 17.0}, "ωB97M-V against r²SCAN+rVV10": {"on_each_member's_sign": {"agree": 2, "disagree": 0}, "on_each_pair's_order": {"agree": 1, "disagree": 0}, "mean_difference": 0.27, "mean_absolute_difference_as_percent_of_the_mean_size": 28.9, "mean_absolute_difference_in_changes_between_members_as_percent_of_their_mean_size": 4.3}, "CCSD(T) on a cluster against r²SCAN+rVV10": {"on_each_member's_sign": {"agree": 2, "disagree": 0}, "on_each_pair's_order": {"agree": 1, "disagree": 0}, "mean_difference": 0.325, "mean_absolute_difference_as_percent_of_the_mean_size": 34.8, "mean_absolute_difference_in_changes_between_members_as_percent_of_their_mean_size": 6.4}, "RPBE against r²SCAN+rVV10": {"on_each_member's_sign": {"agree": 2, "disagree": 0}, "on_each_pair's_order": {"agree": 1, "disagree": 0}, "mean_difference": 0.7, "mean_absolute_difference_as_percent_of_the_mean_size": 74.9, "mean_absolute_difference_in_changes_between_members_as_percent_of_their_mean_size": 85.1}}}, {"quantity": "the adsorption energy, in eV", "methods_and_checks": ["Plane-wave PAW DFT on slabs in the DFT code, with no zero-point terms. A learned potential proposed the structures, r²SCAN+rVV10 converged them, and any other method is a single point on those. This sort of step missed our check against measurements. Against 4 measured apparent activation energies, of silanes with silica's OH and of water with Al–CH₃, with zero-point terms added, r²SCAN+rVV10 was off by 0.27 eV on average (31% of their mean size), and too low in 2. On the same structures the error was 0.26 eV (30%) in HSE06-D3(BJ), 0.28 eV (33%) in rev-vdW-DF2, 0.48 eV (56%) in RPBE. Of 5 differences over 0.3 eV between those cases, r²SCAN+rVV10 had the right sign in 3, and was off by 0.45 eV (55%) on average. One reference was measured in supercritical CO₂, and one is our slope through two measured rates. No barrier of a metal precursor, or on a nitride, was checked. As a rough test of energies, one molecule's ligand exchanges in r²SCAN+rVV10 released this share of a whole cycle's measured heat, which includes the film's condensation: 72% for Al₂O₃. RPBE has no dispersion term, so can put a state that dispersion binds, as it does a large adsorbed molecule, far too high. The methods' agreement is therefore also counted without it. A value “on a cluster” is a hybrid's on the slab, corrected to the named method on a cluster that is cut from it, and so isn't independent of that hybrid's."], "members": [{"member": "SiH₃(NSi₂H₆)", "note": "It lies at whichever site of one amorphous patch its own search chose, so a difference from another member can be that of their sites.", "r²SCAN+rVV10": -0.69, "CCSD(T) on a cluster": -0.77, "HSE06-D3(BJ)": -0.92, "rev-vdW-DF2": -0.66, "RPBE": 0.57, "ωB97M-V": -0.78}, {"member": "SiH₄", "note": "It lies at whichever site of one amorphous patch its own search chose, so a difference from another member can be that of their sites.", "r²SCAN+rVV10": -0.33, "CCSD(T) on a cluster": -0.36, "HSE06-D3(BJ)": -0.41, "rev-vdW-DF2": -0.31, "RPBE": 0.14, "ωB97M-V": -0.37}], "agreement": {"margin": 0.03, "all methods but CCSD(T) on a cluster and RPBE": {"on_each_member's_sign": {"agree": 2, "disagree": 0}, "on_each_pair's_order": {"agree": 1, "disagree": 0}}, "all methods": {"on_each_member's_sign": {"agree": 0, "disagree": 2}, "on_each_pair's_order": {"agree": 0, "disagree": 1}}, "HSE06-D3(BJ) against r²SCAN+rVV10": {"on_each_member's_sign": {"agree": 2, "disagree": 0}, "on_each_pair's_order": {"agree": 1, "disagree": 0}, "mean_difference": -0.155, "mean_absolute_difference_as_percent_of_the_mean_size": 30.4, "mean_absolute_difference_in_changes_between_members_as_percent_of_their_mean_size": 41.7}, "rev-vdW-DF2 against r²SCAN+rVV10": {"on_each_member's_sign": {"agree": 2, "disagree": 0}, "on_each_pair's_order": {"agree": 1, "disagree": 0}, "mean_difference": 0.025, "mean_absolute_difference_as_percent_of_the_mean_size": 4.9, "mean_absolute_difference_in_changes_between_members_as_percent_of_their_mean_size": 2.8}, "ωB97M-V against r²SCAN+rVV10": {"on_each_member's_sign": {"agree": 2, "disagree": 0}, "on_each_pair's_order": {"agree": 1, "disagree": 0}, "mean_difference": -0.065, "mean_absolute_difference_as_percent_of_the_mean_size": 12.7, "mean_absolute_difference_in_changes_between_members_as_percent_of_their_mean_size": 13.9}, "CCSD(T) on a cluster against r²SCAN+rVV10": {"on_each_member's_sign": {"agree": 2, "disagree": 0}, "on_each_pair's_order": {"agree": 1, "disagree": 0}, "mean_difference": -0.055, "mean_absolute_difference_as_percent_of_the_mean_size": 10.8, "mean_absolute_difference_in_changes_between_members_as_percent_of_their_mean_size": 13.9}, "RPBE against r²SCAN+rVV10": {"on_each_member's_sign": {"agree": 0, "disagree": 2}, "on_each_pair's_order": {"agree": 0, "disagree": 1}, "mean_difference": 0.865, "mean_absolute_difference_as_percent_of_the_mean_size": 169.6, "mean_absolute_difference_in_changes_between_members_as_percent_of_their_mean_size": 219.4}}}, {"quantity": "the reaction energy, in eV", "methods_and_checks": ["Plane-wave PAW DFT on slabs in the DFT code, with no zero-point terms. A learned potential proposed the structures, r²SCAN+rVV10 converged them, and any other method is a single point on those. This sort of step missed our check against measurements. Against 4 measured apparent activation energies, of silanes with silica's OH and of water with Al–CH₃, with zero-point terms added, r²SCAN+rVV10 was off by 0.27 eV on average (31% of their mean size), and too low in 2. On the same structures the error was 0.26 eV (30%) in HSE06-D3(BJ), 0.28 eV (33%) in rev-vdW-DF2, 0.48 eV (56%) in RPBE. Of 5 differences over 0.3 eV between those cases, r²SCAN+rVV10 had the right sign in 3, and was off by 0.45 eV (55%) on average. One reference was measured in supercritical CO₂, and one is our slope through two measured rates. No barrier of a metal precursor, or on a nitride, was checked. As a rough test of energies, one molecule's ligand exchanges in r²SCAN+rVV10 released this share of a whole cycle's measured heat, which includes the film's condensation: 72% for Al₂O₃. RPBE has no dispersion term, so can put a state that dispersion binds, as it does a large adsorbed molecule, far too high. The methods' agreement is therefore also counted without it. A value “on a cluster” is a hybrid's on the slab, corrected to the named method on a cluster that is cut from it, and so isn't independent of that hybrid's."], "members": [{"member": "SiH₃(NSi₂H₆)", "note": "In RPBE another of its products lies lower. It lies at whichever site of one amorphous patch its own search chose, so a difference from another member can be that of their sites.", "r²SCAN+rVV10": -1.56, "HSE06-D3(BJ)": -1.68, "rev-vdW-DF2": -1.51, "RPBE": -0.56, "ωB97M-V": -1.61}, {"member": "SiH₄", "note": "It lies at whichever site of one amorphous patch its own search chose, so a difference from another member can be that of their sites.", "r²SCAN+rVV10": -0.98, "HSE06-D3(BJ)": -0.96, "rev-vdW-DF2": -0.96, "RPBE": -0.58, "ωB97M-V": -0.97}], "agreement": {"margin": 0.03, "all methods but RPBE": {"on_each_member's_sign": {"agree": 2, "disagree": 0}, "on_each_pair's_order": {"agree": 1, "disagree": 0}}, "all methods": {"on_each_member's_sign": {"agree": 2, "disagree": 0}, "on_each_pair's_order": {"agree": 0, "disagree": 0, "too_close_to_tell": 1}}, "HSE06-D3(BJ) against r²SCAN+rVV10": {"on_each_member's_sign": {"agree": 2, "disagree": 0}, "on_each_pair's_order": {"agree": 1, "disagree": 0}, "mean_difference": -0.05, "mean_absolute_difference_as_percent_of_the_mean_size": 5.5, "mean_absolute_difference_in_changes_between_members_as_percent_of_their_mean_size": 24.1}, "rev-vdW-DF2 against r²SCAN+rVV10": {"on_each_member's_sign": {"agree": 2, "disagree": 0}, "on_each_pair's_order": {"agree": 1, "disagree": 0}, "mean_difference": 0.035, "mean_absolute_difference_as_percent_of_the_mean_size": 2.8, "mean_absolute_difference_in_changes_between_members_as_percent_of_their_mean_size": 5.2}, "ωB97M-V against r²SCAN+rVV10": {"on_each_member's_sign": {"agree": 2, "disagree": 0}, "on_each_pair's_order": {"agree": 1, "disagree": 0}, "mean_difference": -0.02, "mean_absolute_difference_as_percent_of_the_mean_size": 2.4, "mean_absolute_difference_in_changes_between_members_as_percent_of_their_mean_size": 10.3}, "RPBE against r²SCAN+rVV10": {"on_each_member's_sign": {"agree": 2, "disagree": 0}, "on_each_pair's_order": {"agree": 0, "disagree": 0, "too_close_to_tell": 1}, "mean_difference": 0.7, "mean_absolute_difference_as_percent_of_the_mean_size": 55.1, "mean_absolute_difference_in_changes_between_members_as_percent_of_their_mean_size": 103.4}}}]}